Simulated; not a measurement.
{"formula": "C8H12Br2N5ORe", "space_group": "P-1", "property": "Bader charges", "method": {"name": "r²SCAN+rVV10, with Bader's analysis of the density", "program": "our DFT code", "known_error": "In our tests on over 100 crystals, our DFT code's and VASP's mean charges of an element differed by 0.01 e in the median, and by about 0.3 e at most, in perchlorates, where our DFT code's match a calculation with all the electrons."}, "notes": ["Sites are numbered by element in the order of the structure's list, and are given only where an element's atoms differ by 0.05 e or more.", "A Bader charge is not an oxidation state: in a salt it's usually smaller, and in an alloy it also counts how the atoms share the space.", "Our own script averages the atoms' charges, and gives any maximum of the density on a bond between two like atoms of a non-metal or metalloid to those atoms.", "The values leave out spin–orbit coupling.", "The remaining notes are on the crystal's structure and ground state.", "In a crystal of molecules, the gap in r²SCAN+rVV10 was typically 35 to 45% narrower than by G₀W₀ in our tests."], "caution": "The crystal's structure or ground state is in some doubt; see the notes after the results.", "structure": {"cell": {"a": 8.032, "b": 9.127, "c": 9.613, "alpha": 91.47, "beta": 83.94, "gamma": 88.73}, "sites": [["Re", "2i", 0.178, 0.1661, 0.3449], ["C", "2i", 0.0231, 0.6984, 0.229], ["C", "2i", 0.0739, 0.846, 0.2535], ["C", "2i", 0.2042, 0.7769, 0.5387], ["C", "2i", 0.312, 0.9524, 0.906], ["C", "2i", 0.3485, 0.5148, 0.8217], ["C", "2i", 0.3775, 0.7714, 0.484], ["C", "2i", 0.4527, 0.3934, 0.8577], ["C", "2i", 0.4654, 0.9105, 0.8225], ["O", "2i", 0.2751, 0.0934, 0.6205], ["N", "2i", 0.0648, 0.7914, 0.5806], ["N", "2i", 0.1112, 0.964, 0.2801], ["N", "2i", 0.2341, 0.114, 0.5074], ["N", "2i", 0.4096, 0.1226, 0.2422], ["N", "2i", 0.4639, 0.7041, 0.115], ["H", "2i", 0.0188, 0.3502, 0.6707], ["H", "2i", 0.0795, 0.2996, 0.8369], ["H", "2i", 0.1274, 0.6316, 0.1776], ["H", "2i", 0.2039, 0.9157, 0.8555], ["H", "2i", 0.3068, 0.4935, 0.7184], ["H", "2i", 0.3038, 0.0714, 0.9223], ["H", "2i", 0.3113, 0.9, 1.0069], ["H", "2i", 0.2397, 0.5296, 0.8994], ["H", "2i", 0.388, 0.7556, 0.3703], ["H", "2i", 0.4219, 0.614, 0.8186], ["H", "2i", 0.4344, 0.8745, 0.5099], ["H", "2i", 0.4457, 0.6814, 0.5275], ["Br", "2i", 0.0928, 0.2668, 0.1131], ["Br", "2i", 0.2562, 0.4295, 0.4108]], "relaxed_in": "r²SCAN+rVV10", "starting_structure": "a measured one from the Crystallography Open Database"}, "values": {"mean_charges_e": {"Re": 1.87, "C": 0.51, "O": -0.49, "N": -1.13, "H": 0.12, "Br": -0.6}, "charges_of_unlike_sites_e": {"C1": 0.07, "C2": 0.96, "C3": 0.96, "C4": 0.06, "C5": 0.05, "C6": 0.07, "C7": 0.96, "C8": 0.96, "N1": -1.41, "N2": -1.4, "N3": -0.1, "N4": -1.42, "N5": -1.34}, "mean_basin_volumes_Å3": {"Re": 13.0, "C": 10.2, "O": 16.2, "N": 17.0, "H": 6.2, "Br": 38.9}}, "ground_state": {"method": "r²SCAN+rVV10", "program": "our DFT code", "energy_above_hull_meV_per_atom": 292, "magnetic_order": "none"}, "notes_on_the_results": {"notes": ["The remaining notes are on the crystal's structure and ground state.", "The crystal's relaxation moved far from the starting structure.", "Its volume ends 8% smaller than in the measured structure from which it began. The calculation leaves out thermal and zero-point expansion."]}, "run_times": {"this_property": ["Our DFT code, r²SCAN+rVV10 single point with Bader charges (58 atoms, 60 k-points): 25 s on 16 vCPUs (AMD EPYC)."]}}